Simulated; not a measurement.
{"formula": "Y2RhIrSi2", "space_group": "Pmc2_1", "property": "band gap", "method": {"name": "HSE06, without phonons or spin–orbit coupling", "program": "dft", "known_error": "In our tests HSE06 closed several narrow gaps, of up to 0.3 eV, and an optical one of 0.75 eV. A zero can also be false where the real crystal has a lower symmetry."}, "values": {"band_gap_eV": 0.0, "band_gap_with_spin_orbit_eV": null}, "structure": {"cell": {"a": 4.231, "b": 7.406, "c": 6.875}, "sites": [["Y", "2a", 0, 0.0614, 0.0002], ["Y", "2b", 0.5, 0.4396, 0], ["Rh", "2a", 0, 0.3169, 0.3477], ["Ir", "2b", 0.5, 0.1828, 0.6552], ["Si", "2a", 0, 0.353, 0.7011], ["Si", "2b", 0.5, 0.1412, 0.2992]], "relaxed_in": "r²SCAN", "starting_structure": "a guess, made by putting other elements into another crystal's structure, and relaxing or resizing it with learned potentials"}, "ground_state": {"method": "r²SCAN", "program": "dft", "energy_above_hull_meV_per_atom": 0, "band_gap_eV": 0.0, "band_gap_with_spin_orbit_eV": 0.0, "magnetic_order": "none"}, "notes_on_the_results": {"notes": ["HSE06 with spin–orbit coupling wasn't run, since so plain a metal would have no gap with it either."]}, "run_times": {"this_property": ["HSE06 single point with band energies (12 atoms, 72 k-points, bands at 5 k-points): 37 s on 16 vCPUs (AMD EPYC)."]}}